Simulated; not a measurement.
{"formula": "YUSi2O8", "space_group": "I-4m2", "property": "Bader charges", "method": {"name": "r²SCAN+U (U = 1 eV on uranium), with Bader's analysis of the density", "program": "our DFT code", "known_error": "In our tests on over 100 crystals, our DFT code's and VASP's mean charges of an element differed by 0.01 e in the median, and by about 0.3 e at most, in perchlorates, where our DFT code's match a calculation with all the electrons."}, "notes": ["A Bader charge is not an oxidation state: in a salt it's usually smaller, and in an alloy it also counts how the atoms share the space.", "Our own script averages the atoms' charges, and gives any maximum of the density on a bond between two like atoms of a non-metal or metalloid to those atoms.", "The values leave out spin–orbit coupling.", "The remaining notes are on the crystal's structure and ground state.", "The ground state's moments on uranium are the spins alone, without the orbital moments that spin–orbit coupling brings. The real moments on uranium, and their order, may be quite different, or they may vanish.", "In our tests on UO₂, CeO₂ and CeF₃, the gap in r²SCAN+U was about 1 to 3 eV too narrow (against the measured gaps in Chen and Kaltsoyannis, J. Phys. Chem. C 126, 11426, 2022; Lukens et al., Chemical Science, 2023; and Itoh et al., Journal of Luminescence, 2009).", "With spin–orbit coupling a gap in r²SCAN+U is usually too narrow, so it needn't be nearer the real one than the gap without.", "r²SCAN+U can choose the wrong magnetic order, or give one to a crystal that really has none."], "caution": "The crystal's structure or ground state is in some doubt; see the notes after the results.", "structure": {"cell": {"a": 6.882, "c": 6.164}, "sites": [["Y", "2a", 0, 0, 0], ["U", "2c", 0, 0.5, 0.25], ["Si", "2b", 0, 0, 0.5], ["Si", "2d", 0, 0.5, 0.75], ["O", "8i", 0.1839, 0, 0.668], ["O", "8i", 0.3224, 0, 0.0759]], "relaxed_in": "r²SCAN+U (U = 1 eV on uranium)", "starting_structure": "a calculated one from the Alexandria database"}, "values": {"mean_charges_e": {"Y": 2.32, "U": 3.03, "Si": 3.31, "O": -1.5}, "mean_basin_volumes_Å3": {"Y": 11.5, "U": 14.4, "Si": 2.8, "O": 14.3}}, "ground_state": {"method": "r²SCAN+U", "program": "our DFT code", "energy_above_hull_meV_per_atom": 10, "magnetic_order": "antiferromagnetic", "kind_of_order_is_decided_in_this_method": false}, "repeats": [{"of": "Bader's analysis", "report": ["The program critic2 divided VASP's r²SCAN+U density of our DFT code's structure among the atoms by Bader's method.", "VASP can't search for the lowest filling of the f orbitals, so it was started from the one that our DFT code found, and kept that.", "Bader charges, in e, as each element's mean: Y +2.31, U +3.04, Si +3.23 and O −1.48.", "Against calculations with all electrons, VASP's density in such compounds gives a charge that is about 0.1 e too small for Si."]}], "notes_on_the_results": {"notes": ["The remaining notes are on the crystal's structure and ground state.", "The magnetic order is undecided, since the lowest states are too close to rank with confidence.", "The gap depends on the order: in r²SCAN+U and on the same k-points, another state, with a net moment of 1.0 μB per formula unit, has a gap that is 0.15 eV narrower."]}, "run_times": {"this_property": ["Our DFT code, r²SCAN+U single point with Bader charges (24 atoms, 128 k-points, spin-polarised): 86 s on 16 vCPUs (Intel Xeon)."]}}